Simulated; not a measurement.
{"step": "Co(acac)2* → Co(CH3C(O)CHC(CH2)O)(acac)* + H*", "covered_by": "Cl*, 8 in the cell, or 5.4 a nm²", "abbreviations": {"acac": "acetylacetonate, C5H7O2"}, "face": "CoSi₂(111)", "about": "Part of a network of reactions for the thermal atomic layer deposition of CoSi2 on itself. The slab was cut from the crystal at rev-vdW-DF2's lattice (a = 5.349 Å), and is 10.7 Å thick, with its lowest 50% of atoms held and Si outermost. In rev-vdW-DF2 it had the lowest surface energy of 18 endings of 9 low-index faces that aren't polar, each in its smallest cell, at chemical potentials midway between those of the film's equilibria with its two neighbouring solids. In rev-vdW-DF2's tests of this slab with Cl, CO and an adatom, a finer k-mesh than the energies' moved an energy of adsorption by up to 0.02 eV (1.6%), a wider cell (where the site was the same) by 0.01 eV (1.2%), and more held layers by 0.09 eV (7.5%), where the percentages are of those energies' mean size.", "method": "Plane-wave PAW DFT in our DFT code. rev-vdW-DF2 made the structures and vibrations, from starts that learned potentials proposed, and r²SCAN+rVV10, optB88-vdW and RPBE are single points on those structures. optB88-vdW is close kin to rev-vdW-DF2, so their agreement shows little. RPBE has no dispersion, so it binds large fragments too weakly, to the slab and to each other. A star marks what is adsorbed. Energies are electronic, with no zero-point energy unless they say so. PET-MAD ran with D3 dispersion. The slab is Co48Si96, with its lowest 72 atoms held, in a cell of 1.49 nm² by 30 Å, with a dipole correction. Its k-mesh is 2×2 shifted for structures and 3×3 shifted for energies, which are extrapolated from a Gaussian smearing of 0.2 eV. Each energy had a search for lower electronic states. rev-vdW-DF2's also tested for a magnet, and the other methods have spin only where it found one. In a bond or a structure the slab's atoms are marked (s) and the layer's (l), and z is from the slab's highest atom under the layer alone. Atoms count as bonded within 1.22 times the sum of their covalent radii plus 0.1 Å, and hollows of different stacking aren't told apart. Wavenumbers are with the slab held still, so by the reduced mass the stretch of a bond to one of its atoms is too low, by up to about half where that atom is much the lighter. The layer is held still too, so the stretch of a heavy atom's bond to one of its light atoms can be several times too low. The layer's copies are spectators, and whatever the equation names is added to them. Every structure has that same count, which stay whole on the slab but are arranged anew, and its energy is taken against the layer alone, as its own search arranged it, which needn't be the lowest way. What is added can squeeze the spectators into the rest of a small cell, which can cost more than on a wide face at this coverage. Only a metal atom that is added, bare or in a complex, may bond to spectators, and not if one of its ligands is their like. Any other bond to one counts as another species, and so as another step. Whether such a layer would form, or last at a process's temperature, isn't tested here. Each reactant and product is at its lowest found, in a cell of its own with the whole layer. But Co(acac)2* was sought by landing the free molecule, so a lower form may lie behind a barrier. A path may pass through such a form, and the values still count from the given one.", "the_layer_alone_in_rev-vdW-DF2": {"copies_by_their_bonds": {"Cl to 1 Co and 1 Si": 7, "Cl to 1 Si": 1}}, "search": "The learned potential PET-MAD began 18 scans and 40 guesses with the bonds half made, tried tops in 64 further arrangements of the spectators, and refined the lowest. DFT tried 3 of its lowest paths, and a lower one may exist. Moves between sites, of the spectators too, are taken to be faster than the step.", "known_errors": ["Against 15 barriers of small molecules on Ru, Rh, Ir and NiAl, derived from measurements (three are those of functionals that match molecular beams, one of them RPBE), the mean absolute error was 0.41 eV (46% of the mean size) in rev-vdW-DF2, 0.50 (55%) in r²SCAN+rVV10, 0.35 (39%) in optB88-vdW and 0.16 (18%) in RPBE. On average rev-vdW-DF2 put the 7 from the gas 0.56 eV (77%) too low, the 5 splittings on the surface 0.29 eV (31%) too low and the 3 recombinations 0.28 eV (22%) too high. In rev-vdW-DF2, 29 differences between them of over 0.2 eV (0.87 on average) were 58% off, and 86% had the right sign. So rev-vdW-DF2 missed our pass mark (0.2 eV and 25%, with differences under 50% off and 85% right in sign). RPBE met it. Trends between faces are barely tested. No measured case had a halogen, a precursor or a large ligand, or was on Mo or a silicide.", "In all 26 whole reactions that were checked against tabulated enthalpies (of metal halides, carbonyls and RuO₄), all four methods put the way from the gaseous precursor to the film too far uphill, by a mean 1.6 to 1.9 eV a molecule (47% to 57% of the mean size). Their spread doesn't show this error, and how it's shared among the steps is unknown.", "That check is of clean faces. Among spectators only two values were checked, water's binding among O on Ru and CO's barrier to burning among O on Rh (with 0.44 of a layer, against the measured 0.5), and the mean absolute error was 0.18 eV (20% of the mean size) in rev-vdW-DF2, 0.33 (37%) in r²SCAN+rVV10, 0.18 (21%) in optB88-vdW and 0.27 (30%) in RPBE. These are too few for a pass.", "A lower arrangement may exist. A fragment that is no step's reactant has seldom had such a start.", "Of 161 random states and tops on covered faces, a search twice as long from another seed found one lower by over 0.1 eV for 29 (18%), by 1.12 eV at most, and only a higher one for 25. It found one for 1 of the 2 that had none.", "In 14 random cases with no spin in the narrower cells, VASP's r²SCAN+rVV10 gave the saddles' heights over their two ends within 0.008 eV of this program's on average (1.0% of their mean size), and 0.04 eV at worst."], "outcome": "The top is a saddle that was converged on DFT's forces, with a negative curvature along its mode. DFT relaxations from its two sides gave the structures before and after it. Those could stop at 0.05 eV/Å, so either may be a shelf and no true minimum.", "top_above_the_reactants_eV": {"covered": {"rev-vdW-DF2": 0.83, "r²SCAN+rVV10": 0.52, "optB88-vdW": 0.9, "RPBE": 1.26, "range": "0.74 eV, 84% of their mean size (0.38 eV without RPBE)"}, "clean": {"rev-vdW-DF2": 0.48, "r²SCAN+rVV10": 0.68, "optB88-vdW": 0.41, "RPBE": 0.36}}, "top_above_the_free_molecule_eV": {"covered": {"rev-vdW-DF2": -1.66, "r²SCAN+rVV10": -1.33, "optB88-vdW": -1.97, "RPBE": 1.32, "range": "3.29 eV, 210% of their mean size (0.64 eV without RPBE)", "signs": "differ, but only by RPBE's"}, "clean": {"rev-vdW-DF2": -1.5, "r²SCAN+rVV10": -1.49, "optB88-vdW": -1.58, "RPBE": 1.04}}, "rise_of_the_top_from_the_clean_face_eV": {"rev-vdW-DF2": -0.16, "r²SCAN+rVV10": 0.16, "optB88-vdW": -0.39, "RPBE": 0.28, "range": "0.67 eV, 271% of their mean size (0.55 eV without RPBE)", "signs": "differ"}, "entrance": "PET-MAD pressed the molecule through the layer onto the slab and lifted it off in several ways, and DFT relaxed only the highest point of the lowest one or two, with the height of its centre held and springs that keep its bonds from stretching far, which can raise it. A point whose layer then moved by over 0.8 Å is passed over, so the easiest way in may be lower. It lay 3.0 Å from the slab, and at -0.62 eV against the free molecule in rev-vdW-DF2. So no clear barrier over the gas was seen, but the potential may hide one further in.", "rates": {"about": "By transition-state theory, at kT/h over the highest in free energy of the top and the two sides, with no tunnelling, diffusion or count of equivalent paths. Where two fragments meet, a constant is per site, and is to be multiplied by both coverages. The adsorbate's atoms vibrate harmonically on a rigid slab, with imaginary modes and those under 50 cm⁻¹ raised to that, which understates the entropy of what is loosely bound. They leave out the layer's own vibrations and the entropy of its arrangements. The products apart have no energy here, so no rise to them is counted.", "°C": [200, 300, 400], "forward": {"rev-vdW-DF2_zero_point_change_to_the_top_eV": -0.13, "rev-vdW-DF2_prefactor_over_the_top_at_300_°C_per_s": "2.8e+11", "log10_rate_constant_per_s": {"rev-vdW-DF2": [4.0, 5.3, 6.2], "r²SCAN+rVV10": [7.3, 8.0, 8.5], "optB88-vdW": [3.3, 4.7, 5.7], "RPBE": [-0.6, 1.5, 2.9], "range": [7.9, 6.5, 5.6], "range_without_RPBE": [4.0, 3.3, 2.8]}}, "from_the_gas": {"about": "Of an ideal gas that is trapped at every collision, and then either leaves or takes this step, on 15 sites a nm². It assumes a free way to where the path begins, which may be a ready hole in the layer, so the real chance may be orders of magnitude lower.", "collisions_per_site_and_s_at_10_Pa": [5000.0, 4600.0, 4200.0], "log10_chance_per_collision_if_the_way_in_is_free": {"rev-vdW-DF2": [0.0, 0.0, 0.0], "r²SCAN+rVV10": [0.0, 0.0, 0.0], "optB88-vdW": [0.0, 0.0, 0.0], "RPBE": [-20.9, -18.5, -16.8], "range": [20.9, 18.5, 16.8], "range_without_RPBE": [0.0, 0.0, 0.0]}}}, "in_rev-vdW-DF2": {"apart": {"Co(acac)2*": "Co to 2 Co and 4 Si; O to 1 Si (×2)"}, "along_the_path": {"before": {"eV_against_the_top_on_the_structures_mesh": -0.57, "parting_C2–H3_Å": 1.1, "bonded": "Co to 1 Co and 1 Si; O to 1 Si (×2)"}, "top": {"eV_against_the_top_on_the_structures_mesh": 0.0, "parting_C2–H3_Å": 1.45, "bonded": "Co to 1 Si; H to 1 Co; O to 1 Si (×2)"}, "after": {"eV_against_the_top_on_the_structures_mesh": -0.49, "parting_C2–H3_Å": 2.65, "bonded": "Co to 1 Si; H to 1 Co; O to 1 Si (×2)"}}, "at_the_top": {"bonds_to_the_slab_Å": {"Co1–Si(s)": [2.42], "H3–Co(s)": [1.79], "O7–Si(s)": [1.8], "O15–Si(s)": [1.79]}, "own_bonds_Å": {"C2–C6": 1.39, "Co1–O7": 2.02, "C6–O7": 1.37, "C6–C8": 1.42, "C8–C10": 1.36, "C10–C11": 1.48, "Co1–O15": 2.03, "C10–O15": 1.38, "C16–C20": 1.5, "Co1–O21": 1.82, "C20–O21": 1.29, "C20–C22": 1.4, "C22–C24": 1.4, "C24–C25": 1.5, "Co1–O29": 1.82, "C24–O29": 1.29}, "bader_charge_e": -0.92, "bader_charges_e": {"Co1": 0.89, "C2": -0.07, "C6": 0.5, "O7": -1.28, "C8": -0.01, "C10": 0.48, "C11": 0.03, "O15": -1.3, "C16": 0.02, "C20": 0.7, "O21": -1.06, "C22": -0.02, "C24": 0.71, "C25": 0.02, "O29": -1.05}, "work_function_eV": {"the_layer_alone": 5.09, "with_it": 4.13}, "wavenumbers_cm-1": "927i 60 68 71 78 89 98 117 126 128 132 167 175 180 197 207 220 240 255 271 287 321 325 355 379 428 437 475 480 482 527 557 597 626 644 661 686 689 775 812 864 896 923 938 946 973 996 1000 1009 1010 1011 1021 1049 1124 1150 1169 1266 1279 1288 1340 1346 1349 1363 1374 1402 1408 1416 1417 1417 1432 1504 1505 1514 1584 2929 2940 2953 2980 3002 3009 3023 3042 3049 3051 3100 3119 3122", "to_the_nearest_spectators_Å": ["H5–Cl(l) 2.59", "H12–Cl(l) 2.77", "O21–Cl(l) 2.99"], "structure_Å": "Co1 0.00 0.00 1.91; C2 0.26 -4.12 2.47; H3 -0.08 -4.42 1.09; H4 -0.25 -4.86 3.08; H5 1.33 -4.28 2.32; C6 -0.23 -2.82 2.49; O7 0.38 -1.96 1.61; C8 -1.47 -2.44 3.06; H9 -1.84 -3.07 3.87; C10 -2.28 -1.41 2.67; C11 -3.60 -1.11 3.27; H12 -4.39 -1.23 2.51; H13 -3.65 -0.05 3.60; H14 -3.82 -1.77 4.12; O15 -1.93 -0.58 1.63; C16 -0.73 3.63 3.71; H17 -0.28 4.16 4.56; H18 -1.80 3.46 3.89; H19 -0.66 4.28 2.82; C20 -0.02 2.34 3.43; O21 -0.61 1.58 2.57; C22 1.18 2.02 4.07; H23 1.58 2.71 4.81; C24 1.87 0.83 3.81; C25 3.11 0.45 4.57; H26 3.96 0.37 3.88; H27 3.34 1.19 5.34; H28 2.96 -0.54 5.04; O29 1.51 -0.03 2.91; Si(s) 0.75 1.26 -0.01; Co(s) -0.32 -4.37 -0.68; Si(s) 0.70 -2.46 -0.09; Si(s) -2.52 -0.66 -0.06; Cl(l) 3.80 -5.01 2.15; Cl(l) -6.33 0.70 2.07; Cl(l) -3.35 2.24 1.58"}}, "notes": ["Each method takes the free molecule at its own lowest spin, with 1 unpaired electron in rev-vdW-DF2, but 3 in r²SCAN+rVV10. On the surface they all began from rev-vdW-DF2's spin, so one that favours another may bind it too weakly, by up to several tenths of an eV.", "Co(acac)2* is bound differently on the clean face (Co to 1 Si; C to 1 Si (×2); O to 1 Co and 1 Si), so the two faces' values are of unlike states."], "run_times": ["a search for a fragment's layers with the learned potential PET-MAD (168 atoms): 7,749 s on 16 vCPUs (AMD EPYC).", "anneals by molecular dynamics, and relaxations with a learned potential, and not DFT (152 atoms): 114 s on one shared H100.", "relaxations with a learned potential, and not DFT (152 atoms): 2 s on one shared H100.", "rev-vdW-DF2 relaxation of a slab in our DFT code, 4 runs (152 atoms): 108 to 217 s each on 16 vCPUs (AMD EPYC, Intel Xeon).", "rev-vdW-DF2 single point on a slab in our DFT code, with a search for lower electronic states, 3 runs (152 atoms): 47 to 667 s each on 16 vCPUs (AMD EPYC).", "a search for a fragment's poses with the learned potential PET-MAD (173 atoms): 4,195 s on 16 vCPUs (AMD EPYC).", "a search for a step's saddles with the learned potential PET-MAD, 2 runs (173 to 181 atoms): 2,276 to 2,762 s each on 16 vCPUs (AMD EPYC, Intel Xeon).", "a search for a fragment's poses among spectators with the learned potential PET-MAD (181 atoms): 2,301 s on 16 vCPUs (AMD EPYC).", "rev-vdW-DF2 search for a saddle and its ends in our DFT code, with the learned potential PET-MAD choosing the steps (181 atoms): 3,659 s on 16 vCPUs (Intel Xeon).", "r²SCAN+rVV10 single point on a slab in our DFT code, with a search for lower electronic states, 2 runs (152 to 181 atoms): 358 to 612 s each on 16 vCPUs (AMD EPYC, Intel Xeon).", "optB88-vdW single point on a slab in our DFT code, with a search for lower electronic states, 2 runs (152 to 181 atoms): 104 to 305 s each on 16 vCPUs (AMD EPYC, Intel Xeon).", "RPBE single point on a slab in our DFT code, with a search for lower electronic states, 2 runs (152 to 181 atoms): 66 to 80 s each on 16 vCPUs (AMD EPYC).", "a run of our DFT code that needed more memory (181 atoms): 1,177 s on 16 vCPUs (Intel Xeon).", "rev-vdW-DF2 single point on a slab in our DFT code, with a search for lower electronic states (181 atoms): 377 s on 32 vCPUs (AMD EPYC).", "rev-vdW-DF2 force constants of an adsorbate by finite differences in our DFT code, 5 runs (181 atoms): 1,007 to 2,304 s each on 16 vCPUs (AMD EPYC, Intel Xeon)."]}